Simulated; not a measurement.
{"formula": "C6H8N2", "space_group": "P2_1/c", "property": "Bader charges", "method": {"name": "r²SCAN+rVV10, with Bader's analysis of the density", "program": "our DFT code", "known_error": "In our tests on over 100 crystals, our DFT code's and VASP's mean charges of an element differed by 0.01 e in the median, and by about 0.3 e at most, in perchlorates, where our DFT code's match a calculation with all the electrons."}, "notes": ["Sites are numbered by element in the order of the structure's list, and are given only where an element's atoms differ by 0.05 e or more.", "A Bader charge is not an oxidation state: in a salt it's usually smaller, and in an alloy it also counts how the atoms share the space.", "Our own script averages the atoms' charges, and gives any maximum of the density on a bond between two like atoms of a non-metal or metalloid to those atoms.", "The remaining notes are on the crystal's structure and ground state.", "In a crystal of molecules, the gap in r²SCAN+rVV10 was typically 35 to 45% narrower than by G₀W₀ in our tests."], "caution": "The crystal's structure or ground state is in some doubt; see the notes after the results.", "structure": {"cell": {"a": 7.381, "b": 10.614, "c": 7.088, "beta": 89.6}, "sites": [["C", "4e", 0.0321, 0.1561, 0.266], ["C", "4e", 0.0984, 0.0353, 0.3044], ["C", "4e", 0.1515, 0.6727, 0.318], ["C", "4e", 0.2968, 0.2406, 0.375], ["C", "4e", 0.3613, 0.1195, 0.4098], ["C", "4e", 0.4079, 0.1456, 0.9174], ["H", "4e", 0.0153, 0.5474, 0.7771], ["H", "4e", 0.1492, 0.6424, 0.4657], ["H", "4e", 0.1941, 0.7289, 0.8139], ["H", "4e", 0.2507, 0.6144, 0.2435], ["H", "4e", 0.3259, 0.0753, -0.0089], ["H", "4e", 0.4585, 0.102, 0.7875], ["H", "4e", 0.4756, 0.6697, 0.4963], ["H", "4e", 0.4958, 0.1057, 0.468], ["N", "4e", 0.1316, 0.242, 0.8024], ["N", "4e", 0.2625, 0.0168, 0.3758]], "relaxed_in": "r²SCAN+rVV10", "starting_structure": "a measured one from the Crystallography Open Database"}, "values": {"mean_charges_e": {"C": 0.36, "H": 0.05, "N": -1.29}, "charges_of_unlike_sites_e": {"C1": 0.57, "C2": 0.53, "C3": -0.04, "C4": 0.56, "C5": 0.53, "C6": -0.02, "H1": 0.11, "H2": 0.04, "H3": 0.05, "H4": 0.04, "H5": 0.04, "H6": 0.05, "H7": 0.02, "H8": 0.08}, "mean_basin_volumes_Å3": {"C": 9.3, "H": 6.5, "N": 15.7}}, "ground_state": {"method": "r²SCAN+rVV10", "program": "our DFT code", "energy_above_hull_meV_per_atom": 167, "magnetic_order": "none"}, "notes_on_the_results": {"notes": ["The remaining notes are on the crystal's structure and ground state.", "Another structure of this formula, a measured one (COD 2236849) in space group P2_1/c too, made of separate C₆H₈N₂ molecules whose atoms are bonded differently, lies 45 meV per atom below the crystal."]}, "run_times": {"this_property": ["Our DFT code, r²SCAN+rVV10 single point with Bader charges (64 atoms, 72 k-points): 39 s on 16 vCPUs (Intel Xeon)."]}}